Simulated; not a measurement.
{"formula": "Ca2MgIn2", "space_group": "C2/m", "property": "Bader charges", "method": {"name": "r²SCAN, with Bader's analysis of the density", "program": "our DFT code", "known_error": "In our tests on over 100 crystals, our DFT code's and VASP's mean charges of an element differed by 0.01 e in the median, and by about 0.3 e at most, in perchlorates, where our DFT code's match a calculation with all the electrons."}, "notes": ["Sites are numbered by element in the order of the structure's list, and are given only where an element's atoms differ by 0.05 e or more.", "A Bader charge is not an oxidation state: in a salt it's usually smaller, and in an alloy it also counts how the atoms share the space.", "Our own script averages the atoms' charges, and gives any maximum of the density on a bond between two like atoms of a non-metal or metalloid to those atoms.", "Electrons between the atoms, as in an electride, count as an atom's unless the density has a maximum there."], "values": {"mean_charges_e": {"Ca": 1.35, "Mg": 1.23, "In": -1.96}, "charges_of_unlike_sites_e": {"In1": -2.01, "In2": -1.91}, "mean_basin_volumes_Å3": {"Ca": 17.0, "Mg": 10.9, "In": 50.3}}, "structure": {"cell": {"a": 11.908, "b": 4.854, "c": 11.259, "beta": 116.48}, "sites": [["Ca", "4i", 0.0056, 0, 0.3301], ["Ca", "4i", 0.1785, 0, 0.0975], ["Mg", "4i", 0.2789, 0, 0.6358], ["In", "4i", 0.3652, 0, 0.4184], ["In", "4i", 0.4785, 0, 0.1197]], "relaxed_in": "r²SCAN", "starting_structure": "a calculated one from the Alexandria database"}, "ground_state": {"method": "r²SCAN", "program": "our DFT code", "energy_above_hull_meV_per_atom": 39, "magnetic_order": "none"}, "run_times": {"this_property": ["Our DFT code, r²SCAN single point with Bader charges (10 atoms, 320 k-points): 18 s on 16 vCPUs (AMD EPYC)."]}}